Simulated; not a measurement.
{"title": "Self-diffusion of Ru in Ru, by vacancies", "series": ["Guests in Ru, on the host's site"], "method": "Plane-wave PAW DFT in our DFT code, in a neutral periodic cell of the ideal crystal, of fixed size, at 0 K, with no zero-point energy or spin–orbit coupling. The learned potential PET-OMat-S 1.0 proposed starting structures, and gives none of the values. r²SCAN relaxed them with quicker settings: a 3×3×2 k-mesh, a smearing of 0.2 eV, coarser grids, larger cores for a host's late metals, and plane waves that fade out around 390 eV. r²SCAN's energies are single points at those structures, on a 6×6×5 mesh (interpolated from a coarser one) with that cutoff at 450 eV and a search for lower electronic and magnetic states, and are extrapolated from a smearing of 0.1 eV to none. PBEsol, RPBE and optB86b-vdW gave single points on the coarse mesh, with spin only where r²SCAN has moments and with those structures stretched to each one's own lattice, and take r²SCAN's correction for the mesh.", "search": "The potential found 7 forms and tried 38 paths between them. r²SCAN then made 8 relaxations, screened the saddles that could matter by single points, and made 8 climbing-image elastic bands, from bent starts. No saddle's vibrations were calculated. The search allows one vacancy, within 4.8 Å of the guest, and at most one host atom on a wrong site, so it leaves out clusters of vacancies. This is diffusion through the perfect lattice, while in a real film grain boundaries are often much faster.", "definitions": "The guest is one marked atom of the host's. The migration barrier is the highest saddle of the lowest path found on which the guest can travel without end, over the defect's lowest form. The activation energy also has the cost of making the vacancy. A removed host atom joins the host. A relaxation volume is by how much the defect would swell the crystal at a fixed shape (which the bulk modulus also assumes), and directions are on the conventional cell's three axes.", "known_errors": "Against measurements, the main method's activation energies were 7% off on average (0.23 eV, and at worst 32% too low, for Pt in Pt) for self-diffusion in 9 metals, and 6% off on average (0.22 eV, and at worst 17% too high, for Al in Zr) for 14 solutes in Ni, W, Ti and Zr. Differences between guests in one host were off by 0.28 eV, which is 74% of their mean size, and 10 of the 11 over 0.3 eV had the right sign. That misses our mark for the differences. The barrier wasn't checked apart from the other terms. In tests, a final mesh 1.6 times as dense moved 9 barriers by 0.01 eV on average (0.4% of their size, and 0.03 eV at most), and 21 vacancies' formation energies by 0.03 eV on average (1.4% of their size, and 0.13 eV at most). Cells of twice the size moved 14 barriers by 0.09 eV on average (3.0% of their size, and 0.39 eV at most), and 12 vacancies' formation energies by 0.07 eV on average (2.3% of their size, and 0.29 eV at most). VASP in our DFT code's place moved 7 barriers by 0.01 eV on average (0.3% of their size, and 0.02 eV at most), and 4 vacancies' formation energies by 0.01 eV on average (0.3% of their size, and 0.02 eV at most). The search can miss a lower path or form. Of 53 routes that a test searched again, twice as hard and with other potentials, 4 ended with a saddle or a resting form over 0.1 eV lower, and 2 with one that much higher, by up to 23% of the barrier. ", "host": {"name": "Ru", "structure": "hexagonal close-packed", "space_group": "P6_3/mmc (194)", "r²SCAN lattice constants, Å": [2.704, 2.704, 4.263], "r²SCAN bulk modulus, GPa": 338, "supercell": "96 sites, at least 10.82 Å from their images"}, "values": {"migration barrier, eV": {"r²SCAN": 2.34, "PBEsol": 2.41, "RPBE": 2.15, "optB86b-vdW": 2.29}, "vacancy's formation energy, eV": {"r²SCAN": 2.82, "PBEsol": 3.04, "RPBE": 2.65, "optB86b-vdW": 2.93}, "activation energy with equilibrium vacancies, eV": {"r²SCAN": 5.16, "PBEsol": 5.45, "RPBE": 4.79, "optB86b-vdW": 5.23}, "directions": "That barrier is for travel in all three dimensions.", "agreement": "r²SCAN, PBEsol, RPBE and optB86b-vdW put the migration barrier from 2.15 to 2.41 eV, a spread of 11% of r²SCAN's value."}, "rates": {"about": "Each is log₁₀ of a rate in s⁻¹, as ν exp(−E/kT) with that functional's energy. ν is 4 THz, the frequency in a sine-shaped well of the limiting hop's r²SCAN height, length and mass. That leaves out the entropy and the number of equivalent hops, which can add two or more decades, and an error of 0.1 eV is 0.75 decades at 400 °C.", "one vacancy's passages over the highest saddle": {"100 °C": {"r²SCAN": -19.0, "PBEsol": -20.0, "RPBE": -16.4, "optB86b-vdW": -18.4}, "400 °C": {"r²SCAN": -4.9, "PBEsol": -5.4, "RPBE": -3.5, "optB86b-vdW": -4.6}, "800 °C": {"r²SCAN": 1.6, "PBEsol": 1.3, "RPBE": 2.5, "optB86b-vdW": 1.8}}, "one guest atom's, with equilibrium vacancies": {"100 °C": {"r²SCAN": -57.0, "PBEsol": -61.1, "RPBE": -52.1, "optB86b-vdW": -58.0}, "400 °C": {"r²SCAN": -26.0, "PBEsol": -28.2, "RPBE": -23.3, "optB86b-vdW": -26.5}, "800 °C": {"r²SCAN": -11.6, "PBEsol": -13.0, "RPBE": -9.9, "optB86b-vdW": -11.9}}}, "the lowest form, in r²SCAN": {"form": "The guest is on a site of Ru, 0.02 Å from its centre. Empty site: Ru (3.8 Å from the guest).", "guest's nearest atoms' distances, Å": {"Ru": [2.63, 2.63, 2.63, 2.65, 2.65, 2.65, 2.7, 2.7, 2.71, 2.71, 2.71, 2.71]}, "guest's Bader charge, e": -0.01, "guest's Bader volume, Å³": 13.5, "guest's moment, μB": 0.0, "relaxation volume, Å³": -4.2, "atoms around the guest (x y z from it, Å)": "Ru 0.00 1.56 2.12; Ru 1.35 -0.78 2.12; Ru -1.36 -0.78 2.12; Ru 1.35 -0.78 -2.13; Ru 0.00 1.56 -2.13; Ru -1.35 -0.78 -2.14; Ru 2.70 0.03 0.00; Ru 1.38 2.32 0.00; Ru -1.36 2.34 -0.01; Ru 1.35 -2.35 -0.01; Ru -2.71 0.00 -0.02; Ru -1.36 -2.34 -0.02"}, "the highest saddle, in r²SCAN": {"on a hop in which": "the guest moves 2.69 Å", "guest's nearest atoms' distances, Å": {"Ru": [2.39, 2.43, 2.43, 2.56, 2.81, 2.81, 2.81, 2.81]}, "guest's Bader charge, e": 0.1, "guest's Bader volume, Å³": 15.9, "guest's moment, μB": 0.0, "relaxation volume, Å³": -1.4, "atoms around the guest (x y z from it, Å)": "Ru 0.00 2.39 0.00; Ru 0.00 -0.99 2.23; Ru 0.00 -0.99 -2.23; Ru 0.00 -2.56 0.00; Ru -1.33 1.35 2.07; Ru 1.33 1.35 2.07; Ru 1.33 1.35 -2.07; Ru -1.33 1.35 -2.07; Ru 2.71 2.17 0.00; Ru -2.72 2.17 0.00"}, "path": {"about": "Energies here are r²SCAN's with the quicker settings, over form A, which is the lowest with the final ones. These hops can be repeated without end, and each round advances the guest by 2.34 Å along [1 -1 0] on average.", "forms": {"A": {"energy, eV": 0.0, "form": "The guest is on a site of Ru, 0.02 Å from its centre. Empty site: Ru (3.8 Å from the guest)."}, "B": {"energy, eV": 0.0, "form": "The guest is on a site of Ru, 0.01 Å from its centre. Empty site: Ru (2.7 Å from the guest)."}, "C": {"energy, eV": 0.0, "form": "The guest is on a site of Ru, 0.01 Å from its centre. Empty site: Ru (4.7 Å from the guest)."}, "D": {"energy, eV": 0.0, "form": "The guest is on a site of Ru, 0.0 Å from its centre. Empty site: Ru (4.7 Å from the guest)."}}, "hops": [{"from": "B", "to": "C", "in which": "an atom of Ru moves 2.69 Å", "top, eV": 2.48}, {"from": "C", "to": "B", "in which": "an atom of Ru moves 2.69 Å", "top, eV": 2.48}, {"from": "B", "to": "D", "in which": "an atom of Ru moves 2.69 Å", "top, eV": 2.48}, {"from": "D", "to": "B", "in which": "an atom of Ru moves 2.69 Å", "top, eV": 2.48}, {"from": "B", "to": "B", "in which": "the guest moves 2.69 Å", "top, eV": 2.48}]}, "run_times": ["r²SCAN relaxation of the perfect supercell, in our DFT code (96 atoms): 94 s on 16 vCPUs (AMD EPYC).", "r²SCAN single points at the full cutoff, on the fine mesh with a search for lower electronic states, and on the coarse mesh, in our DFT code, 9 runs (95 to 96 atoms): 800 to 1,606 s each on 16 vCPUs (AMD EPYC).", "single points in PBEsol, RPBE, optB86b-vdW, in our DFT code, 3 runs (95 to 96 atoms): 179 to 1,232 s each on 8 vCPUs (AMD EPYC).", "relaxations of a reference crystal or molecule in each functional, in our DFT code, 2 runs (2 atoms): 6 to 13 s each on 8 vCPUs (AMD EPYC).", "a search for forms and paths with the learned potential PET-OMat-S 1.0, which only proposes structures (95 atoms): 201 s on 8 vCPUs (AMD EPYC).", "a stretch of the search for the lowest path, which is many r²SCAN relaxations and elastic bands, in our DFT code (95 atoms): 2,770 s on 16 vCPUs (AMD EPYC).", "a search for single sites' forms with the learned potential PET-OMat-S 1.0, which only proposes structures (95 atoms): 113 s on 4 vCPUs (AMD EPYC).", "r²SCAN relaxations of one site, in our DFT code (95 atoms): 80 s on 8 vCPUs (AMD EPYC)."]}